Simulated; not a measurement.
{"formula": "Zr2(PO4)2(SeO4)", "space_group": "Cc", "property": "electronic permittivity and Born charges", "method": {"name": "HSE06 perturbation theory, with the ions held, on the structure from r²SCAN", "program": "dft", "known_error": "In our tests of HSE06 on 19 crystals without moments, the electronic permittivity was typically 2% from the measured one, and at worst 35% too low."}, "notes": ["The indices and the reflectance, at normal incidence, hold well below the gap and above the vibrations, and the polarisability is by Clausius and Mossotti's relation. A single permittivity is a mean over directions, and the single index and the reflectance follow from the mean electronic permittivity. The principal indices are listed lowest first, and the birefringence is their spread.", "Tensors have x along a and y in the plane of a and b, and a Born tensor is that of the atom at its site's listed position, with a row for each direction of the field. An element's sites are numbered in the structure's order.", "The structure's stability wasn't tested in HSE06.", "The remaining notes are on the crystal's structure and ground state.", "The gap in r²SCAN is typically 20 to 30% too narrow, by our tests."], "values": {"electronic_permittivity": 2.73, "refractive_index": 1.65, "principal_refractive_indices": [1.635, 1.659, 1.66], "birefringence": 0.025, "reflectance_below_the_gap": 0.06, "electronic_polarisability_Å3_per_formula_unit": 23.5, "electronic_permittivity_tensor": [[2.75, 0, -0.01], [0, 2.76, 0], [-0.01, 0, 2.67]], "born_charges_e": [{"site": "Zr1", "mean": 5.58, "tensor": [[5.76, -0.21, 0.27], [0.14, 5.5, -0.24], [-0.28, 0.18, 5.48]]}, {"site": "Zr2", "mean": 5.69, "tensor": [[5.65, 0.08, 0.18], [-0.27, 5.89, -0.09], [-0.3, -0.12, 5.54]]}, {"site": "P1", "mean": 4.53, "tensor": [[4.32, -0.05, -0.72], [0.03, 4.91, 0.01], [-0.96, 0.07, 4.35]]}, {"site": "P2", "mean": 4.45, "tensor": [[4.73, 0.36, 0.01], [0.29, 4.43, -0.46], [0.77, -1.08, 4.18]]}, {"site": "Se", "mean": 3.96, "tensor": [[4.19, 0.26, 0.07], [0.05, 3.96, -0.22], [0.69, -0.71, 3.74]]}, {"site": "O1", "mean": -2.09, "tensor": [[-1.13, -0.02, 0.08], [0.05, -2.52, 1.49], [0.06, 1.34, -2.62]]}, {"site": "O2", "mean": -2.29, "tensor": [[-3.01, 1.37, 1.05], [1.47, -2.17, -0.69], [1.39, -0.86, -1.69]]}, {"site": "O3", "mean": -1.81, "tensor": [[-1.96, 0.66, -1.19], [0.62, -1.29, 0.64], [-1.13, 0.57, -2.18]]}, {"site": "O4", "mean": -2.06, "tensor": [[-2.11, -0.74, -1.18], [-0.78, -1.64, -0.77], [-1.16, -0.63, -2.43]]}, {"site": "O5", "mean": -2.24, "tensor": [[-2.75, -1.36, 0.96], [-1.36, -2.29, 0.77], [1.15, 0.85, -1.67]]}, {"site": "O6", "mean": -2.02, "tensor": [[-1.17, -0.03, -0.01], [0.02, -2.55, -1.32], [0.06, -1.19, -2.36]]}, {"site": "O7", "mean": -2.24, "tensor": [[-1.21, 0.51, 0.17], [0.46, -3.83, -1.2], [0.11, -1.52, -1.7]]}, {"site": "O8", "mean": -2.07, "tensor": [[-2.28, -0.67, 1.22], [-0.6, -1.45, 0.73], [1.0, 0.75, -2.48]]}, {"site": "O9", "mean": -2.18, "tensor": [[-3.51, 0.8, -0.99], [0.79, -1.4, 0.38], [-1.26, 0.59, -1.63]]}, {"site": "O10", "mean": -1.82, "tensor": [[-2.8, 0.91, -0.82], [0.81, -1.29, 0.41], [-0.96, 0.57, -1.36]]}, {"site": "O11", "mean": -1.78, "tensor": [[-0.95, 0.29, 0.12], [0.28, -3.01, -1.02], [0.08, -1.06, -1.39]]}, {"site": "O12", "mean": -1.6, "tensor": [[-1.77, -0.56, 0.79], [-0.5, -1.24, 0.5], [0.75, 0.6, -1.8]]}]}, "structure": {"cell": {"a": 15.538, "b": 9.019, "c": 9.275, "beta": 124.07}, "sites": [["Zr", "4a", 0, 0.2306, 0], ["Zr", "4a", 0.2155, 0.2543, 0.6441], ["P", "4a", 0.1124, 0.0274, 0.8272], ["P", "4a", 0.2472, 0.3933, 0.3257], ["Se", "4a", 0.4588, 0.0964, 0.8075], ["O", "4a", 0.0332, 0.068, 0.1702], ["O", "4a", 0.0485, 0.1234, 0.8715], ["O", "4a", 0.0617, 0.3231, 0.4692], ["O", "4a", 0.1473, 0.3209, 0.1747], ["O", "4a", 0.1702, 0.1279, 0.7764], ["O", "4a", 0.1859, 0.072, 0.4809], ["O", "4a", 0.2422, 0.4389, 0.7904], ["O", "4a", 0.2549, 0.368, 0.4967], ["O", "4a", 0.3447, 0.3296, 0.3446], ["O", "4a", 0.3646, 0.1668, 0.8156], ["O", "4a", 0.463, 0.0821, 0.3317], ["O", "4a", 0.4433, 0.127, 0.6218]], "relaxed_in": "r²SCAN", "starting_structure": "a guess, made by putting other elements into another crystal's structure, and relaxing or resizing it with learned potentials"}, "ground_state": {"method": "r²SCAN", "program": "dft", "energy_above_hull_meV_per_atom": 0, "magnetic_order": "none"}, "run_times": {"this_property": ["HSE06 single point (34 atoms, 9 k-points): 34 s on 16 vCPUs (Intel Xeon).", "HSE06 DFPT permittivity and Born charges with their ground state (34 atoms, 9 k-points, further k-points of its own for the field's response): 3.0 min on 32 vCPUs (Intel Xeon).", "Together these used 1.8 vCPU-hours."]}}